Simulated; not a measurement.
{"material": "amorphous Al₆₃Hf₁₆Zr₁₆Si₅ oxide", "nominal_atomic_percent": {"Al": 23.46, "Hf": 5.96, "O": 62.76, "Si": 1.86, "Zr": 5.96}, "how_its_cells_were_made": "The learned potential PET-MAD-S 1.6 cooled 6 melts of about 102 atoms (starting temperature 3000 to 3500 K) at 66 to 77 K/ps, with its pressure corrected to DFT's, to 45% of their starting temperature, and then to 300 K in a few ps. VASP, in r²SCAN+rVV10 without spin, then relaxed each glass's atoms and volume at 0 K. Springs kept the hot anions from pairing. So fast a quench leaves more disorder than a real glass has, and the composition may really crystallise or unmix.", "cell": "Number 5 of 6. One cell's values scatter about the glass's.", "atoms_in_the_cell": {"Al": 24, "Hf": 6, "O": 64, "Si": 2, "Zr": 6}, "structure": {"method": "A learned potential's quench, last relaxed in r²SCAN+rVV10 by our DFT code.", "cubic_cell_side_angstrom": 10.625, "positions_angstrom": {"Al": [[9.91, 10.61, 3.88], [1.78, 4.73, 6.76], [6.06, 10.56, 3.14], [8.22, 6.4, 1.0], [3.66, 0.82, 4.16], [0.46, 4.78, 2.67], [4.38, 5.35, 7.87], [2.19, 10.43, 6.87], [5.87, 2.81, 2.11], [9.4, 3.29, 0.61], [1.79, 5.74, 10.45], [6.57, 7.96, 3.05], [10.28, 7.34, 4.95], [0.47, 0.24, 0.69], [0.73, 2.02, 2.88], [4.34, 3.64, 10.62], [6.82, 4.75, 10.08], [3.15, 1.14, 1.59], [10.34, 10.42, 8.37], [9.43, 8.58, 10.11], [4.27, 6.76, 3.68], [9.87, 1.33, 6.13], [2.47, 8.56, 4.63], [4.2, 8.23, 6.86]], "Hf": [[1.02, 7.37, 7.66], [0.57, 7.73, 2.13], [7.38, 5.3, 4.24], [1.85, 2.41, 9.41], [7.61, 0.11, 0.53], [6.36, 7.85, 9.03]], "O": [[9.53, 10.13, 0.26], [6.04, 3.75, 0.67], [4.32, 10.53, 2.69], [9.39, 2.69, 7.19], [6.48, 1.59, 6.99], [4.17, 2.59, 1.64], [9.6, 7.45, 0.77], [1.32, 9.31, 1.13], [2.59, 8.78, 7.51], [10.26, 0.65, 2.29], [8.55, 6.67, 5.34], [5.12, 6.95, 7.64], [10.57, 3.5, 9.92], [1.3, 3.44, 7.79], [0.48, 0.17, 6.82], [3.85, 5.13, 3.24], [5.95, 6.55, 4.3], [2.7, 5.95, 7.66], [6.88, 6.53, 10.44], [7.76, 6.69, 2.62], [3.82, 2.65, 4.47], [2.24, 4.7, 5.17], [6.37, 3.63, 3.57], [0.55, 6.06, 9.22], [6.4, 0.75, 9.63], [7.83, 3.97, 8.83], [2.64, 4.21, 10.36], [2.89, 0.91, 7.96], [1.54, 1.73, 0.9], [8.52, 6.41, 8.15], [7.76, 9.0, 9.79], [2.82, 10.23, 5.23], [7.31, 8.42, 7.07], [4.95, 8.86, 9.97], [5.12, 4.81, 9.36], [10.29, 8.82, 3.74], [2.23, 1.04, 3.13], [4.51, 4.05, 6.73], [10.51, 6.18, 3.58], [6.97, 9.41, 1.96], [3.45, 10.6, 0.25], [0.05, 1.55, 4.57], [8.73, 0.27, 7.87], [6.54, 9.24, 4.36], [0.62, 0.74, 9.51], [9.9, 8.14, 6.61], [8.67, 0.24, 5.18], [3.96, 2.21, 9.64], [3.94, 7.78, 5.17], [2.49, 7.89, 3.0], [1.32, 7.64, 5.52], [5.12, 9.71, 7.32], [5.53, 0.85, 4.73], [10.07, 3.38, 2.25], [8.45, 4.76, 0.58], [0.99, 5.83, 1.39], [0.19, 5.59, 6.73], [8.47, 1.92, 10.61], [0.02, 8.75, 8.89], [2.79, 7.18, 0.04], [4.94, 7.71, 2.31], [7.18, 4.27, 5.89], [1.71, 3.59, 3.05], [6.73, 1.26, 2.12]], "Si": [[8.5, 7.35, 6.84], [2.99, 3.99, 3.97]], "Zr": [[9.87, 4.54, 8.28], [7.81, 1.98, 8.51], [4.47, 0.26, 9.13], [6.84, 10.28, 6.1], [5.7, 2.97, 5.62], [3.56, 8.65, 1.02]]}}, "density": {"method": "The volume that VASP's r²SCAN+rVV10 gave after the learned potential's quench.", "known_error": "It was 4% from the measured density (root mean square) in 45 oxide glasses and dense films.", "g_per_cm3": 4.63}, "thermal_conductivity": {"method": "Calculated by the harmonic theory of Allen and Feldman, in r²SCAN+rVV10 without spin, by our plane-wave PAW DFT code. That relaxed the cell's atoms again at its volume, to 0.003 eV/Å, and found its force constants by perturbation theory, at 500 eV and Γ. They were interpolated to 4×4×4 wavevectors, with the long-ranged forces of the Born charges. A mode's diffusivity sums its couplings to the others by the heat flux, and we gave that sum's delta function a Gaussian's standard deviation of 1.3 meV, which is four spacings of the lower half of the modes. The modes have Bose–Einstein statistics, and the structure is frozen at every temperature. Anharmonicity, the long free paths of sound waves, any electrons' heat and a film's interfaces are left out.", "known_error": "It usually reads low, and it failed its check on films. For about 55 bulk oxide glasses at room temperature, it gave a median 0.8 of the measured value, and 0.65 to 1.1 for eight in ten. About a quarter of those were measured as diffusivities, which we multiplied by our own heat capacities. For 19 oxide and nitride films the median was 0.8 too, but that range was 0.5 to 1.6, and it predicted the changes between one laboratory's films no better than assuming none. In–Zn and In–Ga–Zn oxides read 0.45 to 0.75, and no oxide of Hf or Zr could be checked. Other temperatures are nearly unchecked, and the cold values can be much lower still, as Si₃N₄'s was at 100 K.", "at_300_k_w_per_m_k": 0.998, "along_x_y_and_z_at_300_k_w_per_m_k": [0.938, 1.07, 0.981], "by_temperature_w_per_m_k": {"100 K": 0.414, "150 K": 0.625, "200 K": 0.788, "250 K": 0.908, "300 K": 0.998, "400 K": 1.11, "500 K": 1.18, "600 K": 1.22}}, "dielectric_response": {"method": "Perturbation theory in r²SCAN+rVV10 by our DFT code, on a shifted 2×2×2 mesh, with the ions' part from the harmonic modes at Γ. One soft mode can dominate that part in a cell.", "known_error": "These weren't themselves checked against measurements. In 356 oxide cells both constants were a median 2% above those of a method in VASP, whose static constant erred by about 25% against measured oxides. That one was 1.6 to 1.8 times too high for five of nine films with much La or Zr, and only 0.4 to 0.6 of the four highest measured constants, those of Nb₂O₅, SrTa₂O₆, LaLuO₃ and a bismuth borate.", "electronic_dielectric_constant": 3.31, "static_dielectric_constant": 12.5, "mean_born_charges_e": {"Al": 2.87, "Hf": 4.65, "O": -2.05, "Si": 3.24, "Zr": 4.67}}, "run_times": ["r²SCAN+rVV10 relaxation, perturbation theory with a field and Allen–Feldman sums in our DFT code (102 atoms): 512 s on 16 vCPUs (AMD EPYC)."]}